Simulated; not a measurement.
{"formula": "Mg4Te3Se", "space_group": "R3m", "property": "second-order optical susceptibility", "method": {"name": "r²SCAN perturbation theory to third order, for the electrons at low frequency with the ions held, on the structure from r²SCAN+rVV10", "program": "The DFT code, with our own scripts for the figures over directions", "known_error": "In our tests on 17 crystals with gaps over 1.5 eV in r²SCAN, a main entry was typically 15% from the one measured with infrared light and at worst 3 times it, in NaNO₂, and small entries were far rougher."}, "notes": ["The response has local fields but no excitons, and keeps r²SCAN's own gap, which is about 2.6 eV on its k-mesh, though a mesh can miss the band edges.", "d is half of χ⁽²⁾, in Voigt's notation with x along a and z along c. Symmetry, and Kleinman's at low frequency, gives the entries that aren't listed, and all change sign in the inverted crystal.", "A powder's d is Kurtz and Perry's root mean square over orientations, which ignores phase matching. The largest d is a size, without its sign.", "Miller's ratio is the powder's d over the cube of the mean linear susceptibility.", "The values leave out spin–orbit coupling.", "The remaining notes are on the crystal's structure and ground state.", "The gap in r²SCAN+rVV10 is typically 20 to 30% too narrow, by our tests.", "With spin–orbit coupling a gap in r²SCAN+rVV10 is usually too narrow, so it needn't be nearer the real one than the gap without."], "caution": "The crystal's structure or ground state is in some doubt; see the notes after the results.", "structure": {"cell": {"a": 4.46, "c": 43.801}, "sites": [["Mg", "3a", 0, 0, 0], ["Mg", "3a", 0, 0, 0.247], ["Mg", "3a", 0, 0, 0.4941], ["Mg", "3a", 0, 0, 0.741], ["Te", "3a", 0, 0, 0.1835], ["Te", "3a", 0, 0, 0.4305], ["Te", "3a", 0, 0, 0.9364], ["Se", "3a", 0, 0, 0.6824]], "relaxed_in": "r²SCAN+rVV10", "starting_structure": "a calculated one from the Alexandria database"}, "values": {"powder_d_pm_per_V": 6.97, "largest_d_with_pump_and_harmonic_polarised_alike_pm_per_V": 9.53, "light_polarised_for_that_d": "along c", "d_pm_per_V": {"d33": -9.52, "d22": -6.62, "d31": 4.87}, "refractive_indices_for_light_polarised": {"across c": 2.199, "along c": 2.197}, "miller_ratio_pm_per_V": 0.124}, "ground_state": {"method": "r²SCAN+rVV10", "program": "dft", "energy_above_hull_meV_per_atom": 26, "magnetic_order": "none"}, "notes_on_the_results": {"notes": ["The remaining notes are on the crystal's structure and ground state.", "Another structure of this formula, one from the Materials Project in space group P-4m2, lies 7 meV per atom below the crystal."]}, "run_times": {"this_property": ["r²SCAN DFPT Raman tensors and χ⁽²⁾ with their ground state (8 atoms, 5×5×5 k-mesh, 8×8×8 k-mesh for the density and further k-points of its own for the field's response): 5.1 min on 16 vCPUs (AMD EPYC)."]}}